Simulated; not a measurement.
{"series": "A free film of tetragonal (P4₂/nmc) ZrO2 with (101) faces, 6 layers of cations thick, at its crystal's own lattice, with both faces ended alike, doped with 1 × (1 Ge for Zr) in the cell", "what_changes": "the ending", "about": "These values are gathered from the members' own records, and the series may have further members that aren't given here. A pair of members is compared in the methods that have both. The methods disagree on it if two put it in opposite orders, each by more than any stated margin, and it's otherwise too close to tell if one is within that margin. Signs are counted likewise. A percentage is null where the mean size is within the margin. Agreement between methods doesn't show that they're right.", "quantities": [{"quantity": "the segregation energy from the middle to the top layer, in eV for each atom of the first-named dopant", "methods_and_checks": ["Single points, in VASP unless another code is named, on r²SCAN+rVV10 structures that the learned potential PET-MAD searched, at 0 K with static nuclei. One-shot HSE06 is HSE06's energy and levels on r²SCAN+rVV10's orbitals, without self-consistency. Each member is in the lowest form that was found to keep its phase and its dopants' depth, and their sites in those needn't be alike. r²SCAN+rVV10's segregation energies, against 4 estimated from annealed surfaces (Y in ZrO2 and Al2O3, Ca in MgO and Mg in Al2O3): 143% off on average (our mark is 50%), and 3 are too large in size; 4 of 4 have the right sign. This missed our marks. Their trends across dopants, and the solution energies, are unchecked. A search with twice the effort, from another seed, found a lower form, by over 0.05 eV a cell, in 3 of 35 of the dopants' depths that keep their phase. The largest gain was 1.05 eV a cell, or 70% of their mean solution energy."], "members": [{"member": "bare", "r²SCAN+rVV10": 0.014, "r²SCAN": 0.006, "PBEsol": 0.019, "LDA": 0.011, "one-shot HSE06": 0.011}, {"member": "2 × (H2O taken up) on each face", "r²SCAN+rVV10": -0.481, "r²SCAN": -0.466, "PBEsol": -0.516, "LDA": -0.589, "one-shot HSE06": -0.458}], "agreement": {"margin": 0.03, "all methods": {"on_each_member's_sign": {"agree": 1, "disagree": 0, "too_close_to_tell": 1}, "on_each_pair's_order": {"agree": 1, "disagree": 0}}, "r²SCAN against r²SCAN+rVV10": {"on_each_member's_sign": {"agree": 1, "disagree": 0, "too_close_to_tell": 1}, "on_each_pair's_order": {"agree": 1, "disagree": 0}, "mean_difference": 0.0035, "mean_absolute_difference_as_percent_of_the_mean_size": 4.6, "mean_absolute_difference_in_changes_between_members_as_percent_of_their_mean_size": 4.6}, "PBEsol against r²SCAN+rVV10": {"on_each_member's_sign": {"agree": 1, "disagree": 0, "too_close_to_tell": 1}, "on_each_pair's_order": {"agree": 1, "disagree": 0}, "mean_difference": -0.015, "mean_absolute_difference_as_percent_of_the_mean_size": 8.1, "mean_absolute_difference_in_changes_between_members_as_percent_of_their_mean_size": 8.1}, "LDA against r²SCAN+rVV10": {"on_each_member's_sign": {"agree": 1, "disagree": 0, "too_close_to_tell": 1}, "on_each_pair's_order": {"agree": 1, "disagree": 0}, "mean_difference": -0.0555, "mean_absolute_difference_as_percent_of_the_mean_size": 22.4, "mean_absolute_difference_in_changes_between_members_as_percent_of_their_mean_size": 21.2}, "one-shot HSE06 against r²SCAN+rVV10": {"on_each_member's_sign": {"agree": 1, "disagree": 0, "too_close_to_tell": 1}, "on_each_pair's_order": {"agree": 1, "disagree": 0}, "mean_difference": 0.01, "mean_absolute_difference_as_percent_of_the_mean_size": 5.3, "mean_absolute_difference_in_changes_between_members_as_percent_of_their_mean_size": 5.3}}}, {"quantity": "the segregation energy from the middle to the second layer, in eV for each atom of the first-named dopant", "methods_and_checks": ["Single points, in VASP unless another code is named, on r²SCAN+rVV10 structures that the learned potential PET-MAD searched, at 0 K with static nuclei. One-shot HSE06 is HSE06's energy and levels on r²SCAN+rVV10's orbitals, without self-consistency. Each member is in the lowest form that was found to keep its phase and its dopants' depth, and their sites in those needn't be alike. r²SCAN+rVV10's segregation energies, against 4 estimated from annealed surfaces (Y in ZrO2 and Al2O3, Ca in MgO and Mg in Al2O3): 143% off on average (our mark is 50%), and 3 are too large in size; 4 of 4 have the right sign. This missed our marks. Their trends across dopants, and the solution energies, are unchecked. A search with twice the effort, from another seed, found a lower form, by over 0.05 eV a cell, in 3 of 35 of the dopants' depths that keep their phase. The largest gain was 1.05 eV a cell, or 70% of their mean solution energy."], "members": [{"member": "bare", "r²SCAN+rVV10": -0.08, "r²SCAN": -0.079, "PBEsol": -0.048, "LDA": -0.053, "one-shot HSE06": -0.069}, {"member": "2 × (H2O taken up) on each face", "r²SCAN+rVV10": -0.307, "r²SCAN": -0.268, "PBEsol": -0.48, "LDA": -0.693, "one-shot HSE06": -0.38}], "agreement": {"margin": 0.03, "all methods": {"on_each_member's_sign": {"agree": 2, "disagree": 0}, "on_each_pair's_order": {"agree": 1, "disagree": 0}}, "r²SCAN against r²SCAN+rVV10": {"on_each_member's_sign": {"agree": 2, "disagree": 0}, "on_each_pair's_order": {"agree": 1, "disagree": 0}, "mean_difference": 0.02, "mean_absolute_difference_as_percent_of_the_mean_size": 10.3, "mean_absolute_difference_in_changes_between_members_as_percent_of_their_mean_size": 16.7}, "PBEsol against r²SCAN+rVV10": {"on_each_member's_sign": {"agree": 2, "disagree": 0}, "on_each_pair's_order": {"agree": 1, "disagree": 0}, "mean_difference": -0.0705, "mean_absolute_difference_as_percent_of_the_mean_size": 53.0, "mean_absolute_difference_in_changes_between_members_as_percent_of_their_mean_size": 90.3}, "LDA against r²SCAN+rVV10": {"on_each_member's_sign": {"agree": 2, "disagree": 0}, "on_each_pair's_order": {"agree": 1, "disagree": 0}, "mean_difference": -0.179, "mean_absolute_difference_as_percent_of_the_mean_size": 106.7, "mean_absolute_difference_in_changes_between_members_as_percent_of_their_mean_size": 181.9}, "one-shot HSE06 against r²SCAN+rVV10": {"on_each_member's_sign": {"agree": 2, "disagree": 0}, "on_each_pair's_order": {"agree": 1, "disagree": 0}, "mean_difference": -0.031, "mean_absolute_difference_as_percent_of_the_mean_size": 21.7, "mean_absolute_difference_in_changes_between_members_as_percent_of_their_mean_size": 37.0}}}, {"quantity": "the segregation energy from the second to the top layer, in eV for each atom of the first-named dopant", "methods_and_checks": ["Single points, in VASP unless another code is named, on r²SCAN+rVV10 structures that the learned potential PET-MAD searched, at 0 K with static nuclei. One-shot HSE06 is HSE06's energy and levels on r²SCAN+rVV10's orbitals, without self-consistency. Each member is in the lowest form that was found to keep its phase and its dopants' depth, and their sites in those needn't be alike. r²SCAN+rVV10's segregation energies, against 4 estimated from annealed surfaces (Y in ZrO2 and Al2O3, Ca in MgO and Mg in Al2O3): 143% off on average (our mark is 50%), and 3 are too large in size; 4 of 4 have the right sign. This missed our marks. Their trends across dopants, and the solution energies, are unchecked. A search with twice the effort, from another seed, found a lower form, by over 0.05 eV a cell, in 3 of 35 of the dopants' depths that keep their phase. The largest gain was 1.05 eV a cell, or 70% of their mean solution energy."], "members": [{"member": "bare", "r²SCAN+rVV10": 0.094, "r²SCAN": 0.085, "PBEsol": 0.068, "LDA": 0.064, "one-shot HSE06": 0.08}, {"member": "2 × (H2O taken up) on each face", "r²SCAN+rVV10": -0.174, "r²SCAN": -0.199, "PBEsol": -0.036, "LDA": 0.104, "one-shot HSE06": -0.078}], "agreement": {"margin": 0.03, "all methods": {"on_each_member's_sign": {"agree": 1, "disagree": 1}, "on_each_pair's_order": {"agree": 0, "disagree": 1}}, "r²SCAN against r²SCAN+rVV10": {"on_each_member's_sign": {"agree": 2, "disagree": 0}, "on_each_pair's_order": {"agree": 1, "disagree": 0}, "mean_difference": -0.017, "mean_absolute_difference_as_percent_of_the_mean_size": 12.7, "mean_absolute_difference_in_changes_between_members_as_percent_of_their_mean_size": 6.0}, "PBEsol against r²SCAN+rVV10": {"on_each_member's_sign": {"agree": 2, "disagree": 0}, "on_each_pair's_order": {"agree": 1, "disagree": 0}, "mean_difference": 0.056, "mean_absolute_difference_as_percent_of_the_mean_size": 61.2, "mean_absolute_difference_in_changes_between_members_as_percent_of_their_mean_size": 61.2}, "LDA against r²SCAN+rVV10": {"on_each_member's_sign": {"agree": 1, "disagree": 1}, "on_each_pair's_order": {"agree": 0, "disagree": 1}, "mean_difference": 0.124, "mean_absolute_difference_as_percent_of_the_mean_size": 114.9, "mean_absolute_difference_in_changes_between_members_as_percent_of_their_mean_size": 114.9}, "one-shot HSE06 against r²SCAN+rVV10": {"on_each_member's_sign": {"agree": 2, "disagree": 0}, "on_each_pair's_order": {"agree": 1, "disagree": 0}, "mean_difference": 0.041, "mean_absolute_difference_as_percent_of_the_mean_size": 41.0, "mean_absolute_difference_in_changes_between_members_as_percent_of_their_mean_size": 41.0}}}, {"quantity": "the solution energy in the middle, against the dopants' and the host's own compounds, in eV for each atom of the first-named dopant", "methods_and_checks": ["Single points, in VASP unless another code is named, on r²SCAN+rVV10 structures that the learned potential PET-MAD searched, at 0 K with static nuclei. One-shot HSE06 is HSE06's energy and levels on r²SCAN+rVV10's orbitals, without self-consistency. Each member is in the lowest form that was found to keep its phase and its dopants' depth, and their sites in those needn't be alike. r²SCAN+rVV10's segregation energies, against 4 estimated from annealed surfaces (Y in ZrO2 and Al2O3, Ca in MgO and Mg in Al2O3): 143% off on average (our mark is 50%), and 3 are too large in size; 4 of 4 have the right sign. This missed our marks. Their trends across dopants, and the solution energies, are unchecked. A search with twice the effort, from another seed, found a lower form, by over 0.05 eV a cell, in 3 of 35 of the dopants' depths that keep their phase. The largest gain was 1.05 eV a cell, or 70% of their mean solution energy."], "members": [{"member": "bare", "r²SCAN+rVV10": 0.299, "r²SCAN": 0.25, "PBEsol": 0.161, "LDA": 0.287, "one-shot HSE06": 0.226}, {"member": "2 × (H2O taken up) on each face", "r²SCAN+rVV10": 0.411, "r²SCAN": 0.379, "PBEsol": 0.277, "LDA": 0.357, "one-shot HSE06": 0.351}], "agreement": {"margin": 0.03, "all methods": {"on_each_member's_sign": {"agree": 2, "disagree": 0}, "on_each_pair's_order": {"agree": 1, "disagree": 0}}, "r²SCAN against r²SCAN+rVV10": {"on_each_member's_sign": {"agree": 2, "disagree": 0}, "on_each_pair's_order": {"agree": 1, "disagree": 0}, "mean_difference": -0.0405, "mean_absolute_difference_as_percent_of_the_mean_size": 11.4, "mean_absolute_difference_in_changes_between_members_as_percent_of_their_mean_size": 15.2}, "PBEsol against r²SCAN+rVV10": {"on_each_member's_sign": {"agree": 2, "disagree": 0}, "on_each_pair's_order": {"agree": 1, "disagree": 0}, "mean_difference": -0.136, "mean_absolute_difference_as_percent_of_the_mean_size": 38.3, "mean_absolute_difference_in_changes_between_members_as_percent_of_their_mean_size": 3.6}, "LDA against r²SCAN+rVV10": {"on_each_member's_sign": {"agree": 2, "disagree": 0}, "on_each_pair's_order": {"agree": 1, "disagree": 0}, "mean_difference": -0.033, "mean_absolute_difference_as_percent_of_the_mean_size": 9.3, "mean_absolute_difference_in_changes_between_members_as_percent_of_their_mean_size": 37.5}, "one-shot HSE06 against r²SCAN+rVV10": {"on_each_member's_sign": {"agree": 2, "disagree": 0}, "on_each_pair's_order": {"agree": 1, "disagree": 0}, "mean_difference": -0.0665, "mean_absolute_difference_as_percent_of_the_mean_size": 18.7, "mean_absolute_difference_in_changes_between_members_as_percent_of_their_mean_size": 11.6}}}, {"quantity": "the solution energy in the top layer, against the dopants' and the host's own compounds, in eV for each atom of the first-named dopant", "methods_and_checks": ["Single points, in VASP unless another code is named, on r²SCAN+rVV10 structures that the learned potential PET-MAD searched, at 0 K with static nuclei. One-shot HSE06 is HSE06's energy and levels on r²SCAN+rVV10's orbitals, without self-consistency. Each member is in the lowest form that was found to keep its phase and its dopants' depth, and their sites in those needn't be alike. r²SCAN+rVV10's segregation energies, against 4 estimated from annealed surfaces (Y in ZrO2 and Al2O3, Ca in MgO and Mg in Al2O3): 143% off on average (our mark is 50%), and 3 are too large in size; 4 of 4 have the right sign. This missed our marks. Their trends across dopants, and the solution energies, are unchecked. A search with twice the effort, from another seed, found a lower form, by over 0.05 eV a cell, in 3 of 35 of the dopants' depths that keep their phase. The largest gain was 1.05 eV a cell, or 70% of their mean solution energy."], "members": [{"member": "bare", "r²SCAN+rVV10": 0.313, "r²SCAN": 0.256, "PBEsol": 0.18, "LDA": 0.298, "one-shot HSE06": 0.237}, {"member": "2 × (H2O taken up) on each face", "r²SCAN+rVV10": -0.069, "r²SCAN": -0.087, "PBEsol": -0.239, "LDA": -0.232, "one-shot HSE06": -0.107}], "agreement": {"margin": 0.03, "all methods": {"on_each_member's_sign": {"agree": 2, "disagree": 0}, "on_each_pair's_order": {"agree": 1, "disagree": 0}}, "r²SCAN against r²SCAN+rVV10": {"on_each_member's_sign": {"agree": 2, "disagree": 0}, "on_each_pair's_order": {"agree": 1, "disagree": 0}, "mean_difference": -0.0375, "mean_absolute_difference_as_percent_of_the_mean_size": 19.6, "mean_absolute_difference_in_changes_between_members_as_percent_of_their_mean_size": 10.2}, "PBEsol against r²SCAN+rVV10": {"on_each_member's_sign": {"agree": 2, "disagree": 0}, "on_each_pair's_order": {"agree": 1, "disagree": 0}, "mean_difference": -0.151, "mean_absolute_difference_as_percent_of_the_mean_size": 79.3, "mean_absolute_difference_in_changes_between_members_as_percent_of_their_mean_size": 9.7}, "LDA against r²SCAN+rVV10": {"on_each_member's_sign": {"agree": 2, "disagree": 0}, "on_each_pair's_order": {"agree": 1, "disagree": 0}, "mean_difference": -0.089, "mean_absolute_difference_as_percent_of_the_mean_size": 46.6, "mean_absolute_difference_in_changes_between_members_as_percent_of_their_mean_size": 38.7}, "one-shot HSE06 against r²SCAN+rVV10": {"on_each_member's_sign": {"agree": 2, "disagree": 0}, "on_each_pair's_order": {"agree": 1, "disagree": 0}, "mean_difference": -0.057, "mean_absolute_difference_as_percent_of_the_mean_size": 29.8, "mean_absolute_difference_in_changes_between_members_as_percent_of_their_mean_size": 9.9}}}, {"quantity": "the change in the top's vacuum level over the bottom's, with the dopants in the top layer, in eV", "methods_and_checks": [{"for": ["bare"], "about": "Single points, in VASP unless another code is named, on r²SCAN+rVV10 structures that the learned potential PET-MAD searched, at 0 K with static nuclei. One-shot HSE06 is HSE06's energy and levels on r²SCAN+rVV10's orbitals, without self-consistency. Each member is in the lowest form that was found to keep its phase and its dopants' depth, and their sites in those needn't be alike. It hasn't been checked against measurements. A search with twice the effort, from another seed, found a lower form, by over 0.05 eV a cell, in 3 of 35 of the dopants' depths that keep their phase. The largest gain was 1.05 eV a cell, or 70% of their mean solution energy. A doped film often has several nearly tied forms, and which is lowest can change the vacuum's step by 1 eV, or as much as its whole size."}, {"for": ["2 × (H2O taken up) on each face"], "about": "Single points, in VASP unless another code is named, on r²SCAN+rVV10 structures that the learned potential PET-MAD searched, at 0 K with static nuclei. One-shot HSE06 is HSE06's energy and levels on r²SCAN+rVV10's orbitals, without self-consistency. Each member is in the lowest form that was found to keep its phase and its dopants' depth, and their sites in those needn't be alike. It hasn't been checked against measurements. A search with twice the effort, from another seed, found a lower form, by over 0.05 eV a cell, in 3 of 35 of the dopants' depths that keep their phase. The largest gain was 1.05 eV a cell, or 70% of their mean solution energy. With hydrogen on the faces, the levels depend on which of several nearly tied arrangements is lowest. In 33 of our first 94 watered films with several forms, those within 0.1 eV of each other differed by over 0.5 eV in the vacuum's step, and by up to 1.9 eV, or 30% of an ionisation energy. A doped film often has several nearly tied forms, and which is lowest can change the vacuum's step by 1 eV, or as much as its whole size."}], "members": [{"member": "bare", "r²SCAN+rVV10": 0.01, "r²SCAN": 0.01, "PBEsol": 0.0, "LDA": 0.0}, {"member": "2 × (H2O taken up) on each face", "r²SCAN+rVV10": 0.34, "r²SCAN": 0.34, "PBEsol": 0.32, "LDA": 0.34}], "agreement": {"margin": 0.05, "all methods": {"on_each_member's_sign": {"agree": 1, "disagree": 0, "too_close_to_tell": 1}, "on_each_pair's_order": {"agree": 1, "disagree": 0}}, "r²SCAN against r²SCAN+rVV10": {"on_each_member's_sign": {"agree": 1, "disagree": 0, "too_close_to_tell": 1}, "on_each_pair's_order": {"agree": 1, "disagree": 0}, "mean_difference": 0.0, "mean_absolute_difference_as_percent_of_the_mean_size": 0.0, "mean_absolute_difference_in_changes_between_members_as_percent_of_their_mean_size": 0.0}, "PBEsol against r²SCAN+rVV10": {"on_each_member's_sign": {"agree": 1, "disagree": 0, "too_close_to_tell": 1}, "on_each_pair's_order": {"agree": 1, "disagree": 0}, "mean_difference": -0.015, "mean_absolute_difference_as_percent_of_the_mean_size": 8.6, "mean_absolute_difference_in_changes_between_members_as_percent_of_their_mean_size": 3.0}, "LDA against r²SCAN+rVV10": {"on_each_member's_sign": {"agree": 1, "disagree": 0, "too_close_to_tell": 1}, "on_each_pair's_order": {"agree": 1, "disagree": 0}, "mean_difference": -0.005, "mean_absolute_difference_as_percent_of_the_mean_size": 2.9, "mean_absolute_difference_in_changes_between_members_as_percent_of_their_mean_size": 3.0}}}]}